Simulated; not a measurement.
{"material": "amorphous Al₈₈Si₁₂ oxynitride with 50% N", "nominal_atomic_percent": {"Al": 39.15, "N": 27.76, "O": 27.76, "Si": 5.34}, "how_its_cells_were_made": "The learned potential PET-MAD-S 1.6 cooled 6 melts of about 100 atoms (starting temperature 3400 to 4200 K) at 75 to 93 K/ps, with its pressure corrected to DFT's, to 45% of their starting temperature, and then to 300 K in a few ps. VASP, in r²SCAN+rVV10 without spin, then relaxed each glass's atoms and volume at 0 K. Springs kept the hot anions from pairing. So fast a quench leaves more disorder than a real glass has, and the composition may really crystallise or unmix.", "cell": "Number 2 of 6. One cell's values scatter about the glass's.", "atoms_in_the_cell": {"Al": 38, "N": 28, "O": 27, "Si": 6}, "structure": {"method": "A learned potential's quench, last relaxed in r²SCAN+rVV10 by our DFT code.", "cubic_cell_side_angstrom": 10.324, "positions_angstrom": {"Al": [[6.27, 8.15, 2.36], [0.65, 8.06, 3.12], [5.2, 3.25, 0.34], [8.66, 8.59, 8.13], [1.13, 2.9, 3.26], [6.73, 3.56, 2.89], [9.29, 3.64, 0.84], [3.68, 2.24, 5.24], [2.33, 0.22, 4.05], [9.44, 0.82, 6.61], [10.16, 5.34, 4.71], [10.28, 5.99, 9.17], [8.45, 6.9, 3.19], [6.03, 5.45, 8.93], [5.26, 0.09, 4.19], [1.05, 5.44, 1.82], [3.23, 7.93, 4.98], [9.62, 1.02, 9.41], [7.36, 4.16, 5.97], [0.33, 0.37, 1.71], [1.89, 1.32, 7.84], [8.71, 10.05, 3.9], [7.72, 1.55, 1.26], [1.89, 2.63, 0.42], [3.49, 9.6, 9.55], [3.71, 8.79, 1.9], [5.77, 8.03, 8.2], [1.28, 7.95, 0.07], [5.79, 5.86, 3.9], [1.17, 8.81, 7.48], [4.37, 1.33, 1.9], [3.55, 4.04, 2.65], [4.0, 6.05, 0.6], [7.94, 6.25, 7.08], [7.32, 5.99, 0.86], [7.32, 2.76, 8.57], [8.94, 2.47, 4.1], [4.6, 5.56, 6.45]], "N": [[4.7, 9.54, 8.21], [8.48, 2.33, 10.05], [2.47, 8.72, 3.39], [7.26, 4.58, 7.8], [0.31, 8.84, 1.37], [7.34, 5.39, 2.73], [0.05, 6.28, 3.13], [7.87, 7.76, 1.52], [5.22, 1.37, 6.03], [7.17, 8.05, 6.91], [7.84, 1.58, 7.19], [5.64, 5.08, 0.35], [3.9, 1.16, 3.68], [3.54, 2.86, 1.21], [2.75, 0.87, 6.25], [6.68, 7.55, 4.08], [8.82, 9.62, 9.65], [2.61, 3.6, 4.22], [4.75, 9.05, 5.48], [3.26, 4.29, 6.82], [3.77, 6.18, 4.91], [1.22, 1.14, 3.0], [8.68, 0.13, 1.99], [9.54, 0.98, 4.86], [0.73, 3.66, 1.49], [6.07, 2.16, 1.69], [7.05, 10.19, 4.82], [7.23, 2.82, 4.72]], "O": [[0.85, 4.7, 8.39], [3.7, 0.01, 0.83], [2.37, 2.71, 8.92], [3.06, 8.05, 0.22], [0.72, 1.23, 0.21], [9.09, 6.85, 8.2], [10.19, 3.65, 4.27], [0.15, 1.49, 7.88], [2.01, 10.03, 8.65], [6.69, 7.11, 9.44], [8.65, 5.46, 5.63], [9.4, 8.44, 3.93], [5.13, 4.28, 3.3], [4.93, 6.47, 7.86], [5.67, 2.7, 9.11], [1.18, 5.63, 5.69], [0.97, 7.64, 8.72], [6.08, 5.28, 5.58], [4.82, 7.32, 1.77], [2.86, 5.54, 1.95], [8.8, 5.19, 0.12], [5.33, 9.62, 2.57], [3.2, 5.18, 9.52], [9.84, 9.41, 7.07], [8.5, 2.85, 2.35], [2.06, 8.4, 6.11], [0.77, 6.33, 0.39]], "Si": [[8.87, 9.04, 0.94], [2.57, 4.96, 5.33], [6.91, 1.42, 5.79], [4.32, 0.0, 6.7], [6.5, 8.6, 5.41], [2.44, 4.34, 8.37]]}}, "density": {"method": "The volume that VASP's r²SCAN+rVV10 gave after the learned potential's quench.", "known_error": "It was 4% from the measured density (root mean square) in 45 oxide glasses and dense films.", "g_per_cm3": 3.05}, "thermal_conductivity": {"method": "Calculated by the harmonic theory of Allen and Feldman, in r²SCAN+rVV10 without spin, by our plane-wave PAW DFT code. That relaxed the cell's atoms again at its volume, to 0.003 eV/Å, and found its force constants by perturbation theory, at 500 eV and Γ. They were interpolated to 4×4×4 wavevectors, with the long-ranged forces of the Born charges. A mode's diffusivity sums its couplings to the others by the heat flux, and we gave that sum's delta function a Gaussian's standard deviation of 1.7 meV, which is four spacings of the lower half of the modes. The modes have Bose–Einstein statistics, and the structure is frozen at every temperature. Anharmonicity, the long free paths of sound waves, any electrons' heat and a film's interfaces are left out.", "known_error": "It usually reads low, and it failed its check on films. For about 55 bulk oxide glasses at room temperature, it gave a median 0.8 of the measured value, and 0.65 to 1.1 for eight in ten. About a quarter of those were measured as diffusivities, which we multiplied by our own heat capacities. For 19 oxide and nitride films the median was 0.8 too, but that range was 0.5 to 1.6, and it predicted the changes between one laboratory's films no better than assuming none. In–Zn and In–Ga–Zn oxides read 0.45 to 0.75, and no oxide of Hf or Zr could be checked. Other temperatures are nearly unchecked, and the cold values can be much lower still, as Si₃N₄'s was at 100 K.", "at_300_k_w_per_m_k": 1.41, "along_x_y_and_z_at_300_k_w_per_m_k": [1.43, 1.37, 1.44], "by_temperature_w_per_m_k": {"100 K": 0.51, "150 K": 0.832, "200 K": 1.08, "250 K": 1.27, "300 K": 1.41, "400 K": 1.6, "500 K": 1.71, "600 K": 1.77}}, "dielectric_response": {"method": "Perturbation theory in r²SCAN+rVV10 by our DFT code, on a shifted 2×2×2 mesh, with the ions' part from the harmonic modes at Γ. One soft mode can dominate that part in a cell.", "known_error": "These weren't themselves checked against measurements. In 356 oxide cells both constants were a median 2% above those of a method in VASP, whose static constant erred by about 25% against measured oxides. That one was 1.6 to 1.8 times too high for five of nine films with much La or Zr, and only 0.4 to 0.6 of the four highest measured constants, those of Nb₂O₅, SrTa₂O₆, LaLuO₃ and a bismuth borate.", "electronic_dielectric_constant": 3.53, "static_dielectric_constant": 9.11, "mean_born_charges_e": {"Al": 2.67, "N": -2.34, "O": -2.0, "Si": 3.02}}, "run_times": ["r²SCAN+rVV10 relaxation, perturbation theory with a field and Allen–Feldman sums in our DFT code (99 atoms): 382 s on 16 vCPUs (AMD EPYC)."]}